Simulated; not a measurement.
{"formula": "NaLiCdBr4", "space_group": "Imma", "property": "barrier to an ion's migration", "of": {"ion": "Li", "charge": 1, "mechanism": "interstitial", "path": "the easiest"}, "method": {"name": "HSE06 in a supercell, on paths from nudged elastic bands in the learned potential PET-MAD", "program": "The DFT code, with UPET 0.3.1 and ASE 3.30 for the paths", "known_error": "In our tests on 21 barriers of charged defects in insulators, nearly all of them vacancies, HSE06 missed the measured one by 0.16 eV on average and was too low in 17, where r²SCAN missed by 0.13 eV."}, "notes": ["The barrier is the least energy, above the lowest form of one isolated interstitial, at which the hops that were found join into an endless path. The energy to make the interstitial, its binding to other defects, and zero-point motion are left out.", "The supercell has 56 atoms and repeats every 11.5 Å, with the crystal's lattice held. The interstitial is made by adding Li⁺, against a uniform background charge, so no polaron goes with it. The lattice is r²SCAN+rVV10's, and HSE06's own could give another barrier. Nothing is added to HSE06 for the dispersion forces that the ground state's method has. The potential has no notion of charge, so its own energies may be those of another charge.", "The potential's own figures, the hops' lengths, the neighbours at the saddle and the size corrections come from structures that the learned potential PET-MAD relaxed and DFT didn't. The potential was trained on r²SCAN, and has no notion of charge.", "Each energy has its own size correction, for the strain between the defect and its periodic copies, which the potential finds in a cell of 280 atoms.", "HSE06 samples the supercell's whole zone with one special k-point.", "The search follows a limited number of forms and hops, and can miss a lower path.", "Fixed settings of the search for hops, unless a run says otherwise: BFGS relaxes the defect's forms to 0.015 eV/Å or for 150 steps, whichever comes first. Each hop is first relaxed halfway along, in up to 5 of the roomiest ways past the atoms in between. Only hops that may bear on a barrier, and a few more, get a band, by one of those ways. Another way gets one only if its middle lies below that band's top, so a lower way can be missed. A band starts with 5 to 9 images between its ends, and has springs of 1 eV/Å² and the improved tangent. FIRE moves it to 0.3 eV/Å or for 25 steps, and then, with its top image climbing and looser limits for the others, to 0.04 eV/Å or for 80 steps. A band that passes a resting place is split there. A top image that hasn't settled is then moved on its own, by BFGS. A hop is given up if its ends relax to other places, if over 0.12 eV/Å is left on its top image, or if an atom jumps over 2.2 Å between images. In a larger cell BFGS relaxes each form and saddle to 0.01 eV/Å or for 110 steps, with a saddle kept from moving along its unstable mode, or along its band if none is found. It counts as lost there if its fastest atom's distance to one of its 4 nearest neighbours changes by over 0.3 Å. Any band still running 120 minutes into the search is stopped, and so is any relaxation at 180 minutes.", "Fixed settings of the denser bands in PET-MAD: up to 12 hops that still have no saddle, and may decide the easiest path or the barrier that was asked for, get such bands from two starts, and keep the lower. Those have 7 to 35 images between their ends, whatever number the run has set, and springs of 5 eV/Å². FIRE moves them whole for up to 250 steps, and only then do their top images climb, by BFGS. They are given up 220 minutes into the search, and in this potential the search's other two limits on time are 180 minutes longer than usual.", "Fixed settings of DFT's correction of a hop: it takes up to 10 quasi-Newton steps, which start from the potential's force constants and move no atom over 0.2 Å. They end once the next is predicted to change the energy by under 0.02 eV, or 0.06 after the last that is allowed, and that change is added. A saddle whose first forces reach 0.15 eV/Å (rms) is also tested by a step off it, if any step is left. HSE06 takes its own such steps after the semilocal functional's, from that one's geometry and force constants wherever it has settled the cell.", "The remaining notes are on the crystal's structure and ground state.", "The gap of a halide in r²SCAN+rVV10 is typically 25 to 35% too narrow, by our tests."], "caution": "Some of these results are doubtful; see the notes after them.", "values": {"barrier_eV": 0.15, "path_crosses_the_crystal": "along a", "hops_calculated_in_DFT": [{"between": "form A and form A", "atoms_move_in_step": false, "atoms_move_by_Å": [2.02, 2.02], "saddle_above_the_lowest_form_eV": 0.15}], "energy_above_the_lowest_form_eV": {"the form that turned up along a path": 0.0, "form A": 0.15}, "neighbours_of_the_ion_that_moves_farthest": {"at_the_limiting_saddle": "3 Br at 2.42 to 2.46 Å and 1 Li at 3.17 Å", "nearest_other_atom_there": "Br at 3.27 Å", "nearest_Br_there_had_they_not_moved": "2.27 to 2.48 Å", "nearest_Br_when_it_is_on_its_lattice_site": "4 at 2.50 to 2.61 Å"}, "size_correction_in_the_barrier_eV": 0.03, "by_the_learned_potential_alone": {"barrier_eV": 0.17, "energies_along_the_limiting_hop_without_size_correction_eV": [0.11, 0.14, 0.1, 0.03, 0.0, 0.04, 0.1, 0.14, 0.11], "limiting_hop_bows_by_Å": 0.0}}, "structure": {"cell": {"a": 8.073, "b": 8.211, "c": 11.433}, "sites": [["Na", "4c", 0.25, 0.25, 0.25], ["Li", "4e", 0, 0.25, 0.6402], ["Cd", "4a", 0, 0, 0], ["Br", "8h", 0, 0.0029, 0.2382], ["Br", "8i", 0.2413, 0.25, 0.9965]], "relaxed_in": "r²SCAN+rVV10", "starting_structure": "a calculated one from the Alexandria database"}, "ground_state": {"method": "r²SCAN+rVV10", "program": "dft", "energy_above_hull_meV_per_atom": 22, "magnetic_order": "none"}, "notes_on_the_results": {"notes": ["As the potential relaxes it, without DFT, the interstitial can rest in several forms. The lowest turned up only along one of the paths, and is spread out, with 3 Li atoms off their sites in place of 2, whose sites span 4.75 Å. Form A, which is 0.15 eV higher, is a pair of Li atoms 3.48 Å apart, in place of one on a site of Li. Form B, which is 0.40 eV higher, is at (0.25, 0.25, 0.75), with 6 Br at 2.71 to 2.78 Å and 2 Li at 2.76 Å. Form C, which is 0.48 eV higher, is a pair of Li atoms 3.41 Å apart, in place of one on a site of Li. Form D, which is 0.63 eV higher, is at (0.50, 0.00, 0.00), with 6 Br at 2.75 to 2.95 Å, 4 Na at 3.97 to 4.15 Å, 2 Cd at 4.08 Å and 2 Li at 2.86 Å.", "For the lowest interstitial, the limiting saddle and the other form, DFT's energy is that of a structure which the potential relaxed and DFT didn't, since DFT's forces on it were already small.", "In the potential, and before any correction for the cell's size, the limiting hop has a resting place on the way, 0.14 eV below the saddle.", "For comparison, r²SCAN+rVV10 by the DFT code puts the limiting saddle 0.17 eV above the same form of the interstitial, with the same correction for the cell's size, where HSE06 has 0.15. r²SCAN+rVV10's forces were already small for the interstitial and the saddle, which it left as the potential had relaxed them.", "On the interstitial and the saddle as the potential had relaxed them, HSE06 found forces of 0.03 and 0.04 eV/Å (rms), for which the change from relaxing, under 0.02 eV, was only estimated.", "Of 9 candidate hops, the potential has a finished band for 7. The search dropped 2 of the 9 beforehand, for lying over about 5 eV halfway or for sliding to another resting place. With no correction for the cell's size, it has the limiting hop's top at 0.14 eV. The lowest hops that this calculation left to the potential are one from form A to form B, of 2.02 Å in the ac plane, with its top at 0.35 eV; one from form A to form C, in which 3 atoms move, but not in step, by 2.09, 2.02 and 0.79 Å, at 0.46 eV; one from form B to form C, of 2.09 Å, at 0.49 eV.", "HSE06's barrier was sought only for the easiest path. In the semilocal functional, the easiest path takes 0.17 eV, and joining hops into one network in all three directions takes 0.52 eV, by a calculation that rests partly on structures which only the potential relaxed.", "To the potential this lattice is squeezed, with a mean pressure of 0.5 GPa, which can shift its own values.", "In the supercell the potential has 0.14 eV for the saddle that limits its own easiest path, and on the same structures, with no atom moved, a second potential, PET-OMat, has 0.15 eV."]}, "run_times": {"this_property": ["HSE06 single point, 4 runs: from 7 s (14 atoms, 2×2×2 k-mesh) to 68 s (57 atoms, 1 k-point, charged cell) on 16 vCPUs (Intel Xeon), summing to 3.4 min.", "r²SCAN+rVV10 single point, 4 runs: from 10 s (14 atoms, 2×2×2 k-mesh) to 26 s (57 atoms, 1 k-point, charged cell) on 4 vCPUs (Intel Xeon), summing to 88 s.", "The learned potential PET-MAD, relaxations and nudged elastic bands for an interstitial's hops, then single points of the smaller cell in PET-OMat (57 atoms, at least 7 paths, minima and saddles relaxed again with 281 atoms): 3.5 min on 16 vCPUs (Intel Xeon).", "The learned potential PET-MAD, finite-difference Hessian to precondition DFT's steps, 3 runs (57 atoms): 38 to 52 s each on 4 vCPUs, summing to 2.4 min.", "Together these used 2.1 vCPU-hours."]}}